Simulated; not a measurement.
{"formula": "C21H21ClO3Sn", "space_group": "R3", "property": "Mössbauer parameters", "of": {"nucleus": "119Sn"}, "method": {"name": "r²SCAN+rVV10", "program": "dft", "known_error": "In our tests its isomer shifts missed 27 measured ones by 0.12 mm/s on average, and its splittings were typically a quarter off, and too large for tin(II)."}, "notes": ["The parameters are for atoms at rest. Velocities are for the γ ray of 23.87 keV. The splitting has the sign of eQVzz, for the excited level's tabulated quadrupole moment Q of −132 mb (Stone, IAEA, INDC(NDS)-0833, 2021).", "The isomer shift is against CaSnO₃ or SnO₂, from the density at the nucleus by a straight line that is fitted to the measured shifts of 27 sites. How well it ranks similar crystals hasn't been tested.", "Spin–orbit coupling is left out, which can move the gradients at and beside Sn. In our tests it moved some heavy elements' by next to nothing, and Bi's in Bi₂Se₃ by over half.", "The remaining notes are on the crystal's structure and ground state.", "In a crystal of molecules, the gap in r²SCAN+rVV10 was typically 35 to 45% narrower than by G₀W₀ in our tests."], "structure": {"cell": {"a": 15.83, "c": 6.53}, "sites": [["Sn", "3a", 0, 0, -0.0041], ["H", "9b", -0.0014, 0.636, 0.0837], ["H", "9b", 0.0098, 0.546, 0.9409], ["H", "9b", 0.0284, 0.1442, 0.3513], ["H", "9b", 0.0061, 0.7884, 0.3293], ["H", "9b", 0.0863, 0.4958, 0.5621], ["H", "9b", 0.0827, 0.3786, 0.1134], ["H", "9b", 0.178, 0.7163, 0.482], ["C", "9b", 0.0103, 0.4667, 0.522], ["C", "9b", 0.0452, 0.6045, 0.0538], ["C", "9b", 0.1271, 0.3969, 0.9759], ["C", "9b", 0.1496, 0.0596, 0.0772], ["C", "9b", 0.1723, 0.026, 0.2543], ["C", "9b", 0.1663, 0.8204, 0.6775], ["C", "9b", 0.203, 0.7598, 0.6206], ["O", "9b", 0.065, 0.5695, 0.2379], ["Cl", "3a", 0, 0, 0.6331]], "relaxed_in": "r²SCAN+rVV10", "starting_structure": "a measured one from the Crystallography Open Database"}, "values": {"sites": {"Sn": {"isomer_shift_mm_per_s": 1.34, "quadrupole_splitting_mm_per_s": -2.88, "Vzz_1e21_V_per_m2": 34.7, "asymmetry": 0, "Vzz_axis": "along c (towards a neighbouring Cl)"}}}, "ground_state": {"method": "r²SCAN+rVV10", "program": "dft", "energy_above_hull_meV_per_atom": 231, "magnetic_order": "none"}, "notes_on_the_results": {"notes": ["By Löwdin's projections, Sn's valence shell holds 1.08 s and 1.81 p electrons, of which the p orbital along the axis of Vzz holds 0.46 electrons, and the two across it 0.67 each on average. These counts move charge from anions to cations, so they compare only between sites with like neighbours, and to about 0.03 electron. In our tests such counts followed large changes of a gradient, but not always those of about 10%. In a few test crystals an s electron was worth about +3.6 mm/s of shift, and a p electron −0.4.", "The remaining notes are on the crystal's structure and ground state.", "Its volume ends 6% smaller than in the measured structure from which it began. The calculation leaves out thermal and zero-point expansion."]}, "run_times": {"this_property": ["r²SCAN+rVV10 single point with electric field gradients (47 atoms, 112 k-points): 24 s on 16 vCPUs (AMD EPYC).", "r²SCAN+rVV10 single point (47 atoms, 112 k-points): 27 s on 16 vCPUs (AMD EPYC).", "Together these used 14 vCPU-minutes."]}}